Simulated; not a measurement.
{"formula": "Pt2BiTe", "space_group": "P-3m1", "property": "Bader charges", "method": {"name": "r²SCAN+rVV10, with Bader's analysis of the density", "program": "our DFT code", "known_error": "In our tests on over 100 crystals, our DFT code's and VASP's mean charges of an element differed by 0.01 e in the median, and by about 0.3 e at most, in perchlorates, where our DFT code's match a calculation with all the electrons."}, "notes": ["Sites are numbered by element in the order of the structure's list, and are given only where an element's atoms differ by 0.05 e or more.", "A Bader charge is not an oxidation state: in a salt it's usually smaller, and in an alloy it also counts how the atoms share the space.", "Our own script averages the atoms' charges, and gives any maximum of the density on a bond between two like atoms of a non-metal or metalloid to those atoms.", "Electrons between the atoms, as in an electride, count as an atom's unless the density has a maximum there.", "The values leave out spin–orbit coupling."], "values": {"mean_charges_e": {"Pt": -0.53, "Bi": 0.81, "Te": 0.25}, "charges_of_unlike_sites_e": {"Pt1": -0.48, "Pt2": -0.58}, "mean_basin_volumes_Å3": {"Pt": 21.0, "Bi": 20.9, "Te": 31.1}}, "structure": {"cell": {"a": 4.095, "c": 12.934}, "sites": [["Pt", "2d", "1/3", "2/3", 0.0523], ["Pt", "2d", "1/3", "2/3", 0.2826], ["Bi", "2c", 0, 0, 0.1574], ["Te", "2d", "1/3", "2/3", 0.6214]], "relaxed_in": "r²SCAN+rVV10", "starting_structure": "a calculated one from the Alexandria database"}, "ground_state": {"method": "r²SCAN+rVV10", "program": "our DFT code", "energy_above_hull_meV_per_atom": 91, "magnetic_order": "none"}, "run_times": {"this_property": ["Our DFT code, r²SCAN+rVV10 single point with Bader charges (8 atoms, 576 k-points): 39 s on 4 vCPUs (Intel Xeon)."]}}